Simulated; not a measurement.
{"formula": "EuGeBr4", "space_group": "C2", "property": "orbital make-up of the electronic states", "method": {"name": "r²SCAN+rVV10, with Löwdin's projections of the states", "program": "our DFT code", "known_error": "In our tests on 61 crystals, our DFT code and VASP agreed within 0.05 eV on a centre and 1 point on a share nine times in ten, but another choice of orbitals often changes a share by 10 to 60% of itself, and typically moves a centre by 0.1 eV, or by 0.3 for an early metal's d and 0.7 for a metal's p."}, "notes": ["Our DFT code projects the states on free atoms' orbitals, made orthogonal by Löwdin's method, and our own script averages over energy, so counts and shares are approximate.", "A shell's centre is the mean energy of the middle 80% of its filled states, over all its element's atoms, and its marks are the means around their 10% and 90% points. Its count includes its share of the bonds, so a formally empty shell has one too.", "Energies are from the valence-band top, and states are counted down to −12 eV, or −17 for Eu 5d, Ge 4s, Ge 4p and Br 4p. A shell may have gaps between its marks, so its centre is a mean and needn't be a level. Weight in a distant band can pull a mark far out, and the centre too.", "The shares of the highest filled and the lowest empty state are means over any states that are degenerate with them. Those within 0.3 eV can differ, since a flatter band nearby can outweigh that state.", "The rest of the states lies in shells that aren't named, such as most elements' outer s, or in no orbital, as between the atoms. Most metals' empty p shells aren't projected on, so their neighbours' counts and shares take in part of that weight.", "The d shell of Eu is wide enough to take in part of the neighbours' states, so its weight in the filled states can be too high.", "These states are calculated without spin–orbit coupling, which would split Br 4p and Eu 4f.", "The remaining notes are on the crystal's structure and ground state.", "r²SCAN can make the volume of a compound of divalent Eu 5% too small.", "Going by its formulas, the lowest mixture of competing phases holds more trivalent Eu than the crystal does. r²SCAN binds that ion too weakly, and so puts the crystal too low against that mixture, by up to about 50 meV per atom.", "r²SCAN puts europium's filled 4f states too high, so the real gap may be much wider than r²SCAN's.", "r²SCAN+rVV10 can choose the wrong magnetic order, or give one to a crystal that really has none."], "caution": "The crystal's structure or ground state is in some doubt; see the notes after the results.", "structure": {"cell": {"a": 14.256, "b": 4.373, "c": 7.292, "beta": 119.72}, "sites": [["Eu", "2a", 0, 0, 0], ["Ge", "2b", 0, 0.5412, 0.5], ["Br", "4c", 0.1276, 0.5023, 0.9445], ["Br", "4c", 0.1288, 0.9344, 0.4758]], "relaxed_in": "r²SCAN+rVV10", "starting_structure": "a calculated one from the Alexandria database"}, "values": {"filled_shells": {"Eu 5d": {"electrons_per_atom": 1.1, "centre_eV": null, "lower_mark_eV": null, "upper_mark_eV": -3.7}, "Eu 4f": {"electrons_per_atom": 7.0, "centre_eV": -0.11, "lower_mark_eV": -0.1, "upper_mark_eV": -0.1}, "Ge 4s": {"electrons_per_atom": 1.8, "centre_eV": -8.33, "lower_mark_eV": -10.0, "upper_mark_eV": -2.9}, "Ge 4p": {"electrons_per_atom": 1.6, "centre_eV": null, "lower_mark_eV": null, "upper_mark_eV": -4.2}, "Br 4p": {"electrons_per_atom": 5.3, "centre_eV": -4.66, "lower_mark_eV": -5.9, "upper_mark_eV": -3.6}}, "shares_within_0.3_eV_of_the_valence_band_top_percent": {"Eu 4f": 99, "Br 4p": 1}, "shares_within_0.3_eV_of_the_conduction_band_bottom_percent": {"Ge 4p": 71, "Br 4p": 13, "Eu 5d": 4, "Eu 4f": 1, "the rest": 11}, "shares_of_the_highest_filled_state_percent": {"Eu 4f": 97, "Br 4p": 3}, "shares_of_the_lowest_empty_state_percent": {"Ge 4p": 71, "Br 4p": 10, "Eu 4f": 4, "Eu 5d": 4, "the rest": 11}, "other_spins_edge_below_the_valence_band_top_eV": 2.62, "other_spins_edge_above_the_conduction_band_bottom_eV": 0.01, "top_and_bottom_have_opposite_spins": false}, "ground_state": {"method": "r²SCAN+rVV10", "program": "our DFT code", "energy_above_hull_meV_per_atom": 48, "magnetic_order": "ferromagnetic", "kind_of_order_is_decided_in_this_method": false}, "notes_on_the_results": {"notes": ["Part of Eu 5d lies far down, among the s bands, which pull its lower mark down to −16.8 eV, and can pull its centre too, which comes out at −6.52 eV, so neither is given as a value.", "Part of Ge 4p lies far down, among the s bands, which pull its lower mark down to −11.8 eV, and can pull its centre too, which comes out at −5.77 eV, so neither is given as a value.", "The remaining notes are on the crystal's structure and ground state.", "The magnetic order is undecided, since the lowest states are too close to rank with confidence."]}, "run_times": {"this_property": ["Our DFT code, r²SCAN+rVV10 single point with density of states (6 atoms, 245 k-points, 1,764-point k-mesh for the density of states, spin-polarised): 2.1 min on 16 vCPUs (Intel Xeon)."]}}